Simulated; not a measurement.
{"formula": "Tl2ErYSe4", "space_group": "P2/m", "property": "band gap", "method": {"name": "HSE06, without phonons or spin–orbit coupling, but for the values that name the coupling", "program": "our DFT code", "known_error": "In our tests on six semiconductors with 4f electrons in the core, HSE06's gap was narrower than the measured one, mostly an edge of absorption, by 0.35 eV on average and by up to 0.6."}, "notes": ["HSE06's band edges were sought on its k-mesh, at points where the ground state's bands lie at or near their edges, and where its own levels pointed to a narrower gap. So a place that symmetry doesn't fix is usually taken from those bands, and is only rough.", "Real 4f levels can lie within the gap, and absorb light below it.", "Coordinates of k are in the reciprocal axes of the conventional cell.", "The remaining notes are on the crystal's structure and ground state.", "Er is calculated as trivalent, with its 4f electrons held in the core, so their moment and levels are left out. Its PAW file is pslibrary's, regenerated with an added f projector that was set by agreement with VASP.", "The ground state's values with spin–orbit coupling are our DFT code's without it, plus the changes that VASP finds in r²SCAN, since our DFT code can't add it with our PAW files that hold 4f electrons in the core."], "caution": "The crystal's structure or ground state is in some doubt; see the notes after the results.", "structure": {"cell": {"a": 7.13, "b": 4.116, "c": 8.054, "beta": 107.15}, "sites": [["Tl", "1a", 0, 0, 0], ["Tl", "1e", 0.5, 0.5, 0], ["Er", "1f", 0, 0.5, 0.5], ["Y", "1g", 0.5, 0, 0.5], ["Se", "2m", 0.2322, 0, 0.7044], ["Se", "2n", 0.2622, 0.5, 0.2944]], "relaxed_in": "r²SCAN+rVV10", "starting_structure": "a calculated one from the Alexandria database"}, "values": {"band_gap_eV": 1.66, "gap_type": "indirect", "valence_top_at": "zone-boundary point k = (0, 0, 0.5)", "conduction_bottom_at": "near k = (0.5, 0.45, −0.5)", "least_direct_gap_eV": 1.85, "least_direct_gap_at": "zone-boundary point k = (0, 0, 0.5)", "band_gap_with_spin_orbit_eV": 1.53, "least_direct_gap_with_spin_orbit_eV": 1.8}, "ground_state": {"method": "r²SCAN+rVV10", "program": "our DFT code", "energy_above_hull_meV_per_atom": 0, "band_gap_eV": 1.41, "band_gap_with_spin_orbit_eV": 1.28, "magnetic_order_without_4f_moments": "none"}, "notes_on_the_results": {"notes": ["The gap with spin–orbit coupling is HSE06's, less the 0.13 eV that the coupling takes from the gap in VASP's r²SCAN on this structure. That is only an estimate, and may be too wide, since VASP's band edges weren't searched for. The least direct gap with it is estimated in the same way. The coupling can't be added in our DFT code, since our PAW files with 4f electrons in the core are only scalar-relativistic.", "The remaining notes are on the crystal's structure and ground state.", "The ground state's band edges weren't searched for again with spin–orbit coupling, so its gap with that may be too wide."]}, "run_times": {"this_property": ["Our DFT code, HSE06 single point with band energies (8 atoms, 72 k-points, bands at 4 k-points): 1.7 min on 16 vCPUs (AMD EPYC)."]}}